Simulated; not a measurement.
{"title": "Diffusion of W through ScAl, by Sc vacancies", "series": ["Guests in ScAl, on the Sc site", "W in intermetallic compounds, on a host atom's site"], "method": "Plane-wave PAW DFT in our DFT code, in a neutral periodic cell of the ideal crystal, of fixed size, at 0 K, with no zero-point energy or spin–orbit coupling. The learned potential PET-OMat-S 1.0 proposed starting structures, and gives none of the values. r²SCAN relaxed them with quicker settings: a 2×2×2 k-mesh, a smearing of 0.2 eV, coarser grids, larger cores for a host's late metals, and plane waves that fade out around 390 eV. r²SCAN's energies are single points at those structures, on a 5×5×5 mesh (interpolated from a coarser one) with that cutoff at 390 eV and a search for lower electronic and magnetic states, and are extrapolated from a smearing of 0.1 eV to none. PBEsol, RPBE and optB86b-vdW gave single points on the coarse mesh, with spin only where r²SCAN has moments and with those structures stretched to each one's own lattice, and take r²SCAN's correction for the mesh.", "search": "The potential found 7 forms and tried 54 paths between them. r²SCAN then made 8 relaxations, screened the saddles that could matter by single points, and made 4 climbing-image elastic bands, from bent starts. No saddle's vibrations were calculated. The search allows one vacancy, within 6.1 Å of the guest, and at most one host atom on a wrong site, so it leaves out clusters of vacancies. This is diffusion through the perfect lattice, while in a real film grain boundaries are often much faster.", "definitions": "The migration barrier is the highest saddle of the lowest path found on which the guest can travel without end, over the defect's lowest form. The pair has to travel as a whole, so the vacancy must also get round the guest, or leave it and come back. A binding energy is positive where the two attract. The activation energies are the highest saddle over the lone guest on its site, with and without the cost of making the vacancy, and hold at low temperature while few guests are paired. But where a vacancy costs less than the binding energy, most guests on these sites are paired in equilibrium, so the one with equilibrium vacancies counts from the pair, and equals the migration barrier. Clusters aren't allowed for. A guest that prefers another sort of site has to pay that difference too. A removed host atom goes to a reservoir at either of two limits. Each is where the host meets that pure element (hexagonal close-packed Sc; face-centred cubic Al) or, if that comes first, where the other element's vacancies cost nothing. Each method has its own limits, which are named as in r²SCAN. These are outer bounds, which ignore antisites, the host's other compounds and any that the guest would form. A relaxation volume is by how much the defect would swell a free crystal, and directions are on the conventional cell's three axes.", "known_errors": "Against measurements, the main method's activation energies with equilibrium vacancies, taken at a pure element's chemical potential or midway between the two and not at these records' narrower limits, were 51% off on average (2.25 eV, and at worst 101% too high, for Mo in MoSi₂) for 10 cases in TiC, ZrC, NbC, NiAl, MoSi₂, TiSi₂, CoSi₂ and TiN, and 9 were too high. That misses our mark for the values. The other functionals erred alike. The cell's size and the search's limits explain a part. The rest, which wasn't tested, is probably that real samples are off stoichiometry, and diffuse by clusters of defects or along boundaries. So diffusion in a real film may be many decades faster. The barrier wasn't checked apart from the other terms. In tests, a final mesh 1.6 times as dense moved 9 barriers by 0.01 eV on average (0.4% of their size, and 0.03 eV at most), and 21 vacancies' formation energies by 0.03 eV on average (1.4% of their size, and 0.13 eV at most). Cells of twice the size moved 14 barriers by 0.09 eV on average (3.0% of their size, and 0.39 eV at most), and 12 vacancies' formation energies by 0.07 eV on average (2.3% of their size, and 0.29 eV at most). VASP in our DFT code's place moved 7 barriers by 0.01 eV on average (0.3% of their size, and 0.02 eV at most), and 4 vacancies' formation energies by 0.01 eV on average (0.3% of their size, and 0.02 eV at most). The search can miss a lower path or form. Of 53 routes that a test searched again, twice as hard and with other potentials, 4 ended with a saddle or a resting form over 0.1 eV lower, and 2 with one that much higher, by up to 23% of the barrier. Binding energies are less sure in proportion. The denser mesh moved 7 of them by 0.03 eV on average (9% of their size, and 0.06 eV at most), and the larger cells moved 10 by 0.04 eV (10%, and 0.14 eV at most).", "doubts": ["Some of these results are doubtful; see the notes after them."], "host": {"name": "ScAl", "structure": "CsCl type", "space_group": "Pm-3m (221)", "r²SCAN lattice constants, Å": [3.371, 3.371, 3.371], "r²SCAN bulk modulus, GPa": 81, "supercell": "108 sites, at least 14.3 Å from their images", "formation energy, eV per atom": {"r²SCAN": -0.49, "PBEsol": -0.47, "RPBE": -0.43, "optB86b-vdW": -0.48}, "r²SCAN mean Bader charges, e": {"Sc": 1.28, "Al": -1.28}, "r²SCAN chemical potentials, in eV from the pure elements'": {"Sc-rich": {"Sc": 0.0, "Al": -0.98}, "Al-rich": {"Sc": -0.98, "Al": 0.0}}}, "values": {"migration barrier, eV": {"r²SCAN": 2.12, "PBEsol": 2.0, "RPBE": 1.88, "optB86b-vdW": 2.01}, "vacancy's formation energy, eV": {"against pure Sc": {"r²SCAN": 1.25, "PBEsol": 1.28, "RPBE": 1.04, "optB86b-vdW": 1.15}, "Sc-rich": {"r²SCAN": 1.25, "PBEsol": 1.28, "RPBE": 1.04, "optB86b-vdW": 1.15}, "Al-rich": {"r²SCAN": 0.26, "PBEsol": 0.35, "RPBE": 0.17, "optB86b-vdW": 0.2}}, "activation energy with equilibrium vacancies, eV": {"Sc-rich": {"PBEsol": 2.56, "RPBE": 2.17, "optB86b-vdW": 2.42}, "Al-rich": {"r²SCAN": 2.12, "PBEsol": 2.0, "RPBE": 1.88, "optB86b-vdW": 2.01}}, "r²SCAN binding energy of a pair 5.84 Å apart, partly with the quicker settings, eV": 0.04, "the path's highest hop that moves the guest": {"in which": "the guest moves 2.86 Å and an atom of Al moves 2.34 Å", "its top over the lowest pair, eV": {"r²SCAN": 2.12, "PBEsol": 2.0, "RPBE": 1.88, "optB86b-vdW": 2.01}}, "directions": "That barrier is for travel in all three dimensions."}, "rates": {"about": "Each is log₁₀ of a rate in s⁻¹, as ν exp(−E/kT) with that functional's energy. ν is 2.4 THz, the frequency in a sine-shaped well of the limiting hop's r²SCAN height, length and mass. That leaves out the entropy and the number of equivalent hops, which can add two or more decades, and an error of 0.1 eV is 0.75 decades at 400 °C.", "one pair's passages over the highest saddle": {"100 °C": {"r²SCAN": -16.3, "PBEsol": -14.6, "RPBE": -13.0, "optB86b-vdW": -14.8}, "400 °C": {"r²SCAN": -3.5, "PBEsol": -2.6, "RPBE": -1.7, "optB86b-vdW": -2.7}, "800 °C": {"r²SCAN": 2.4, "PBEsol": 3.0, "RPBE": 3.5, "optB86b-vdW": 2.9}}}, "the lowest form, in r²SCAN": {"form": "The guest is on a site of Al, 0.05 Å from its centre. Empty or shared site: Sc (2.9 Å from the guest). An atom of Al (2.7 Å from the guest) stands on a site of Sc.", "guest's nearest atoms' distances, Å": {"Al": [2.75, 2.92, 2.92, 2.92, 3.26, 3.29, 3.3], "Sc": [2.86, 2.86, 2.89, 2.94, 2.94, 2.94]}, "guest's Bader charge, e": -1.95, "guest's Bader volume, Å³": 29.5, "guest's moment, μB": 0.0, "relaxation volume, Å³": -17.6, "atoms around the guest (x y z from it, Å)": "Al -1.56 -1.56 1.63; Sc -1.73 1.60 1.62; Sc 1.60 -1.73 1.62; Sc 1.63 1.64 -1.74; Al -0.30 -0.30 -2.89; Al -0.31 -2.89 -0.31; Al -2.89 -0.31 -0.31; Sc 1.67 1.67 1.74; Sc 1.82 -1.64 -1.63; Sc -1.64 1.82 -1.63; Al -0.04 -0.04 3.26; Al 3.29 0.07 0.06; Al 0.07 3.30 0.06"}, "the highest saddle, in r²SCAN": {"on a hop in which": "the guest moves 2.86 Å and an atom of Al moves 2.34 Å", "guest's nearest atoms' distances, Å": {"Al": [2.62, 2.62, 2.68, 2.68, 2.98, 3.08, 3.08], "Sc": [2.88, 2.88, 3.3, 3.3]}, "guest's Bader charge, e": -2.83, "guest's Bader volume, Å³": 34.5, "guest's moment, μB": 0.0, "relaxation volume, Å³": -14.8, "atoms around the guest (x y z from it, Å)": "Al -0.72 -2.43 0.66; Al 2.44 0.71 0.66; Al -0.69 0.69 -2.50; Al 0.72 -0.72 2.48; Sc 0.79 2.63 -0.88; Sc -2.63 -0.79 -0.88; Al 2.08 -2.08 0.46; Al -0.48 -2.09 -2.21; Al 2.09 0.48 -2.21; Sc 0.70 2.31 2.25; Sc -2.31 -0.70 2.25; Sc -2.39 2.39 -0.86"}, "path": {"about": "Energies here are r²SCAN's with the quicker settings, over form A, which is the lowest with the final ones. These hops can be repeated without end, and each round advances the guest by 3.37 Å along [1 0 0] on average.", "forms": {"A": {"energy, eV": 0.0, "form": "The guest is on a site of Al, 0.05 Å from its centre. Empty or shared site: Sc (2.9 Å from the guest). An atom of Al (2.7 Å from the guest) stands on a site of Sc."}, "B": {"energy, eV": 0.42, "form": "The guest is on a site of Sc, 0.02 Å from its centre. Empty site: Sc (3.4 Å from the guest)."}, "C": {"energy, eV": 0.29, "form": "The guest is on a site of Al, 0.05 Å from its centre. Empty or shared sites: Sc (2.9 Å from the guest), Al (3.3 Å from the guest). An atom of Al (2.7 Å from the guest) stands on a site of Sc. An atom of Al (2.9 Å from the guest) lies off the sites, 2.75 Å from an atom of Al."}}, "hops": [{"from": "A", "to": "B", "in which": "the guest moves 2.86 Å and an atom of Al moves 2.34 Å", "top, eV": 2.04}, {"from": "B", "to": "A", "in which": "the guest moves 2.86 Å and an atom of Al moves 2.34 Å", "top, eV": 2.04}, {"from": "A", "to": "C", "in which": "an atom of Sc moves 3.58 Å", "top, eV": 1.5}, {"from": "C", "to": "C", "in which": "an atom of Al moves 1.75 Å and an atom of Al moves 1.75 Å", "top, eV": 0.36}, {"from": "C", "to": "A", "in which": "an atom of Sc moves 3.58 Å", "top, eV": 1.5}]}, "notes_on_the_results": {"doubts": ["The host's atoms are arranged otherwise in the lowest pair than round the lone vacancy. The other methods take r²SCAN's choice for each, which may itself make their binding energies differ."]}, "run_times": ["r²SCAN relaxation of the perfect supercell, in our DFT code (108 atoms): 83 s on 16 vCPUs (AMD EPYC).", "r²SCAN single points at the full cutoff, on the fine mesh with a search for lower electronic states, and on the coarse mesh, in our DFT code, 5 runs (107 to 108 atoms): 26 to 36 s each on one H100.", "single points in PBEsol, RPBE, optB86b-vdW, in our DFT code, 4 runs (107 to 108 atoms): 11 to 21 s each on one H100.", "relaxations of a reference crystal or molecule in each functional, in our DFT code, 8 runs (1 to 2 atoms): 4 to 22 s each on 8 vCPUs (AMD EPYC, Intel Xeon).", "a search for forms and paths with the learned potential PET-OMat-S 1.0, which only proposes structures (107 atoms): 675 s on 8 vCPUs (AMD EPYC).", "a stretch of the search for the lowest path, which is many r²SCAN relaxations and elastic bands, in our DFT code (107 atoms): 103 s on one H100.", "a search for single sites' forms with the learned potential PET-OMat-S 1.0, which only proposes structures, 2 runs (107 to 108 atoms): 115 to 125 s each on 4 vCPUs (AMD EPYC, Intel Xeon).", "r²SCAN relaxations of one site, in our DFT code, 2 runs (107 to 108 atoms): 159 to 480 s each on 8 vCPUs (AMD EPYC, AMD EPYC 9755)."]}